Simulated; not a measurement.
{"formula": "BaSb2O4", "space_group": "C2/m", "property": "lattice thermal conductivity", "of": {"temperature_K": 300}, "method": {"name": "the phonons' Boltzmann equation with three-phonon, four-phonon and isotope scattering, and wave-like tunnelling between branches, on forces from r²SCAN+rVV10", "program": "The DFT code, phono3py 4.13 and FourPhonon 1.3, with our own scripts for the force constants", "known_error": "In our test of r²SCAN+rVV10 near 300 K on 14 crystals of layers or chains, and none of molecules, it was typically a factor of 1.4 from the measured value, and mostly too high."}, "notes": ["The crystal is taken as perfectly ordered, and any mixing of its elements on one kind of site, as in a solid solution, would usually lower the conductivity, and greatly if their masses differ widely.", "The conductivity is a mean over directions, for the perfect lattice as it is at 0 K, whether or not that survives to this temperature.", "The force constants were fitted to the forces in 100 randomly displaced supercells, with Born charges found by perturbation theory with r²SCAN.", "Across weak bonds the value is the least sure: in three layered crystals, other random supercells moved it by 11 to 24%, and the ratio of the best direction to the worst by up to 37%.", "The strongest bonds set the cubic forces' share, which says little of a loosely held atom.", "The carriers' medians are weighted by the heat that each mode carries, and that of the free path needn't be the product of the other two. These medians follow whichever modes still carry the heat, so more scattering can raise them.", "The carriers' speed along a direction is only its part that way, and the figures that name no direction are of the mean.", "Branches are counted from the lowest at each wavevector.", "The phonons' mesh has 546 wavevectors, and a listed mode's share of the heat is that of all its equivalent wavevectors together. The modes nearest Γ also stand for the longer waves that the mesh misses, so their shares, and those of the lowest frequencies, depend on the mesh.", "Tunnelling between branches is in the conductivity, and is left out of the shares of the heat and of the medians.", "An element's sites are numbered in the order in which the structure lists them.", "Wavevectors q are in the reciprocal axes of the conventional cell.", "The values leave out spin–orbit coupling.", "The remaining notes are on the crystal's structure and ground state.", "The gap in r²SCAN+rVV10 is typically 20 to 30% too narrow, by our tests."], "caution": "Some of these results are doubtful; see the notes after them.", "structure": {"cell": {"a": 19.616, "b": 4.231, "c": 7, "beta": 95.86}, "sites": [["Ba", "4i", 0.2485, 0, 0.2486], ["Sb", "4i", 0.0901, 0, 0.7978], ["Sb", "4i", 0.4104, 0, 0.5788], ["O", "4i", 0.0959, 0, 0.5105], ["O", "4i", 0.185, 0, 0.8947], ["O", "4i", 0.3153, 0, 0.6173], ["O", "4i", 0.398, 0, 0.2879]], "relaxed_in": "r²SCAN+rVV10", "starting_structure": "a guess, made by putting other elements into another crystal's structure, and relaxing or resizing it with learned potentials"}, "values": {"conductivity_W_per_m_K": 3.0, "conductivity_by_axis_W_per_m_K": {"a": 0.92, "b": 6.6, "c": 1.4}, "isotopically_pure_conductivity_W_per_m_K": 3.0, "conductivity_in_100_nm_grains_W_per_m_K": 2.4, "conductivity_by_axis_within_one_100_nm_grain_W_per_m_K": {"a": 0.69, "b": 5.7, "c": 0.96}, "frequency_below_which_heat_is_carried_in_100_nm_grains_cm-1": {"50%": 61, "90%": 344}, "percent_of_heat_by_the_lowest_three_branches_in_100_nm_grains": 48, "lattice_thermal_diffusivity_mm2_per_s": 1.8, "isochoric_heat_capacity_MJ_per_m3_K": 1.66, "heat_carriers": {"median_free_path_nm": 13, "median_speed_km_per_s": 1.8, "median_lifetime_ps": 7.1, "percent_of_heat_capacity_that_carries_half_the_heat": 3.5}, "heat_carriers_along_the_best_direction": {"median_speed_km_per_s": 1.9, "median_lifetime_ps": 5.8, "percent_of_heat_capacity_that_carries_half_the_heat": 3.4}, "heat_carriers_along_the_worst_direction": {"median_speed_km_per_s": 1.3, "median_lifetime_ps": 20, "percent_of_heat_capacity_that_carries_half_the_heat": 0.27}, "frequency_below_which_heat_is_carried_cm-1": {"50%": 46, "90%": 319}, "percent_of_heat_by_frequency_cm-1": {"0 to 50": 53, "50 to 100": 21, "100 to 150": 6, "150 to 200": 4, "200 to 250": 3, "250 to 300": 2, "300 to 350": 3, "350 to 400": 2, "400 to 450": 2, "over 450": 5}, "percent_of_heat_by_branch": {"1": 20, "2": 20, "3": 16, "4": 5, "5": 4, "6": 2, "7 to 42": 32}, "modes_that_carry_the_most_heat": [{"branch": 2, "at": "q = (0, 0, 1/7)", "equivalent_wavevectors": 2, "frequency_cm-1": 11, "speed_km_per_s": 1.6, "lifetime_ps": 220, "percent_of_heat": 2.4}, {"branch": 2, "at": "q = (0, 1/13, 0)", "equivalent_wavevectors": 2, "frequency_cm-1": 11, "speed_km_per_s": 2.1, "lifetime_ps": 100, "percent_of_heat": 1.8}, {"branch": 1, "at": "q = (1/3, 1/13, 0)", "equivalent_wavevectors": 4, "frequency_cm-1": 12, "speed_km_per_s": 1.9, "lifetime_ps": 67, "percent_of_heat": 1.6}, {"branch": 3, "at": "q = (1/3, 0, 0)", "equivalent_wavevectors": 2, "frequency_cm-1": 16, "speed_km_per_s": 2.6, "lifetime_ps": 65, "percent_of_heat": 1.6}, {"branch": 3, "at": "q = (1/3, 1/13, 0)", "equivalent_wavevectors": 4, "frequency_cm-1": 28, "speed_km_per_s": 4.0, "lifetime_ps": 9.5, "percent_of_heat": 1.0}, {"branch": 3, "at": "q = (0, 0, 1/7)", "equivalent_wavevectors": 2, "frequency_cm-1": 15, "speed_km_per_s": 1.8, "lifetime_ps": 59, "percent_of_heat": 0.9}, {"branch": 3, "at": "q = (0, 1/13, 1/7)", "equivalent_wavevectors": 4, "frequency_cm-1": 31, "speed_km_per_s": 3.7, "lifetime_ps": 9.4, "percent_of_heat": 0.9}, {"branch": 2, "at": "q = (1/3, 1/13, 0)", "equivalent_wavevectors": 4, "frequency_cm-1": 16, "speed_km_per_s": 2.2, "lifetime_ps": 26, "percent_of_heat": 0.8}], "heat_capacity_weighted_anharmonic_linewidth_percent_of_frequency": 3.7, "cubic_forces_at_classical_thermal_displacements_percent_of_harmonic": 16, "four_phonon_percent_of_heat_carrying_phonons_scattering": 9, "tunnelling_percent_of_conductivity": 12}, "ground_state": {"method": "r²SCAN+rVV10", "program": "dft", "energy_above_hull_meV_per_atom": 7, "magnetic_order": "none"}, "notes_on_the_results": {"notes": ["The conductivity would be 11% higher without four-phonon scattering, and 7% lower in the relaxation-time approximation.", "Our own correction for the longest sound waves, which phono3py's mesh samples poorly, gives 7% of the conductivity.", "The grains' walls are taken to scatter every phonon. The conductivity in grains includes 0.36 W/(m K) of tunnelling, which was calculated again with the walls' scattering added to the modes' widths. The values by axis within one grain include tunnelling.", "Tunnelling isn't calculated again for the mean values without four-phonon scattering and with one isotope of each element, but is held at 0.36 W/(m K).", "By the fitted force constants, the lowest optical mode at Γ is 38 cm⁻¹, with 79% of its kinetic energy on Sb (42% on Sb2 and 37% on Sb1) and 12% on O; and the lowest mode of the waves that double the cell, at the zone-boundary point q = (1, 0, 0), is 8 cm⁻¹, moving the atoms mostly along b, with 54% of its kinetic energy on Sb (28% on Sb2 and 26% on Sb1), 32% on Ba and 15% on O. Under 40 cm⁻¹ the fit can be off by tens of cm⁻¹, and can hide a weak instability. A mode can be low because its atoms are heavy, so these shares needn't show which atom is held most loosely.", "In its harmonic spectrum, by frozen waves, a mode at Γ or on the zone's boundary is too soft, beside the calculation's noise, to be sure of its frequency or that it's real."]}, "run_times": {"this_property": ["Drawing of randomly displaced supercells: 2 s on 4 vCPUs (AMD EPYC).", "r²SCAN+rVV10 single point, 100 runs: from 7 s (70 atoms, 2 k-points) to 18 s (70 atoms, 6 k-points) on 16 vCPUs (AMD EPYC), summing to 19 min.", "r²SCAN+rVV10 single point, 4 runs (2 k-points): from 11 s (42 atoms) to 18 s (56 atoms) on 4 vCPUs (AMD EPYC), summing to 58 s.", "r²SCAN DFPT permittivity and Born charges with their ground state (14 atoms, 36 k-points, further k-points of its own for the field's response): 22 s on 16 vCPUs (AMD EPYC).", "phono3py and FourPhonon, phonon Boltzmann transport with three-phonon scattering and randomly sampled four-phonon processes, after a fit of force constants to given forces (14 atoms, 546 three-phonon q-points): 5.6 min on 16 vCPUs (AMD EPYC).", "Together these used 6.8 vCPU-hours."]}}